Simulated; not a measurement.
{"formula": "ZnVCl4", "space_group": "P2/m", "property": "magnetic ground state among collinear orders", "method": {"name": "r²SCAN+U+rVV10 (U = 1 eV on V)", "program": "dft", "known_error": "On oxides and halides with a U in our tests, it told rightly whether a magnet has a net moment or is an antiferromagnet in 158 of 184, missed measured ordered moments by 0.3 μB on average, and gave an order to 10 of 11 that really have none. Its competing phases and elements may have used any of our builds. Put on one zero, their energies agreed within 0.13 meV per atom in nine of ten, but about one magnetic run in fifty ended in another state."}, "notes": ["The moments are spins alone, and a site's is that within a sphere whose radius is about 0.4 of its atom's shortest bond.", "In our tests on five chlorides and bromides, the gap in r²SCAN with a U was up to 1.5 eV too narrow."], "caution": "Some of these results are doubtful; see the notes after them.", "values": {"magnetic_order": "antiferromagnetic", "kind_of_order_is_decided_in_this_method": true, "net_moment_μB_per_formula_unit": 0.0, "site_moments_μB": {"V": [2.47, -2.47]}, "list_of_orders": [{"order": "the ground state's order (spins opposed in all of the V–V pairs at 3.58 Å, all at 5.76 Å and none at 6.21 Å)", "energy_meV_per_magnetic_atom": -19.4}, {"order": "spins opposed in all of the V–V pairs at 3.58 Å, half at 5.76 Å and none at 6.21 Å", "energy_meV_per_magnetic_atom": -19.4}, {"order": "spins opposed in all of the V–V pairs at 3.58 Å, none at 5.76 Å and none at 6.21 Å", "energy_meV_per_magnetic_atom": -19.3}, {"order": "spins opposed in all of the V–V pairs at 3.58 Å, all at 5.76 Å and half at 6.21 Å", "energy_meV_per_magnetic_atom": -19.2}, {"order": "parallel spins", "energy_meV_per_magnetic_atom": 0}]}, "structure": {"cell": {"a": 6.224, "b": 3.547, "c": 5.78, "beta": 90.48}, "sites": [["Zn", "1a", 0, 0, 0], ["V", "1e", 0.5, 0.5, 0], ["Cl", "2m", 0.3297, 0, 0.2382], ["Cl", "2n", 0.1638, 0.5, 0.7651]], "relaxed_in": "r²SCAN+U+rVV10 (U = 1 eV on V)", "starting_structure": "a calculated one from the Alexandria database"}, "ground_state": {"method": "r²SCAN+U+rVV10", "program": "dft", "energy_above_hull_meV_per_atom": 6}, "notes_on_the_results": {"notes": ["By their coarse meshes of k-points, the list's energies can be several meV off.", "Spins are opposed in all of the V–V pairs at 3.55 Å. The spins form alternating (011) layers, 3.0 Å apart.", "This is the lowest state found from 17 collinear starts. The list's distances and energies, per V, are from rougher runs with fewer k-points, on the structure relaxed from parallel spins. With the two compared states relaxed and with the full k-points, this state lies 23 meV per V below parallel spins. The list leaves out further states, from −19.2 up."]}}